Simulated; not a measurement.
{"formula": "C12H18BaN8O10", "space_group": "C2", "property": "Seebeck coefficient against doping and temperature", "of": {"carriers": "holes"}, "method": {"name": "Boltzmann equation at a constant relaxation time, on r²SCAN's bands with spin–orbit coupling and without rVV10", "program": "The DFT code and BoltzTraP2 26.3.1", "known_error": "In our only tests with gaps over 1 eV in r²SCAN, on three oxides and TiCoSb, whose gaps reach 2.2 eV, it fell short of all 14 measured coefficients, typically by a third. Our checks add no k-points between the lines that a note describes, so a value can occasionally be off by several times what they show, above all where many bands cross near an edge, as in a supercell."}, "notes": ["Each mass is that of one parabolic band with as many holes and the same conductivity or Seebeck coefficient.", "While one sign of carrier conducts, the coefficient depends on how the relaxation time changes with energy, and not on its length. The second set of values has scattering in proportion to the density of states, which in doped crystals missed measurements by more, nearly always falling short, and sometimes had the wrong sign.", "The highest power factor is sought among the dopings of 10¹⁷ to 10²¹ per cm³ that give the coefficient the carriers' own sign, and leave the Fermi level within 0.5 eV of the gap.", "Doping only moves the Fermi level in the static crystal's bands, which is crude at 10²¹ per cm³. Phonon drag and polarons are left out, and whether the crystal can be so doped or so heated isn't calculated.", "The remaining notes are on the crystal's structure and ground state.", "The gap in r²SCAN+rVV10 is typically 20 to 30% too narrow, by our tests."], "caution": "Some of these results are doubtful; see the notes after them.", "values": {"net_doping_per_cm3": [1e+18, 1e+19, 1e+20, 1e+21], "seebeck_coefficient_microvolt_per_K": {"300 K": [722, 523, 324, 109], "600 K": [747, 548, 348, 138], "900 K": [759, 561, 361, 153]}, "seebeck_coefficient_with_scattering_by_density_of_states_microvolt_per_K": {"300 K": [755, 557, 357, 140], "600 K": [776, 577, 378, 164], "900 K": [782, 584, 384, 173]}, "seebeck_coefficient_by_axis_microvolt_per_K": {"best conducting": {"300 K": [723, 525, 325, 110], "600 K": [747, 549, 349, 138], "900 K": [760, 561, 362, 153]}, "second": {"300 K": [646, 447, 248, 49], "600 K": [697, 498, 300, 106], "900 K": [738, 540, 342, 153]}, "third": {"300 K": [null, null, null, null], "600 K": [null, null, null, null], "900 K": [null, null, null, null]}}, "conductivity_over_relaxation_time_1e18_per_ohm_m_s": {"300 K": [0.0084, 0.084, 0.85, 8.6], "600 K": [0.0083, 0.083, 0.83, 8.1], "900 K": [0.0078, 0.078, 0.78, 7.5]}, "conductivity_over_relaxation_time_by_axis_1e18_per_ohm_m_s": {"best conducting": {"300 K": [0.025, 0.25, 2.5, 26], "600 K": [0.025, 0.25, 2.5, 24], "900 K": [0.023, 0.23, 2.3, 22]}, "second": {"300 K": [0.00028, 0.0027, 0.026, 0.14], "600 K": [0.00016, 0.0016, 0.016, 0.12], "900 K": [0.00013, 0.0013, 0.013, 0.11]}, "third": {"300 K": [null, null, null, null], "600 K": [null, null, null, null], "900 K": [null, null, null, null]}}, "fermi_level_below_the_valence_band_top_eV": {"300 K": [-0.17, -0.11, -0.05, 0.04], "600 K": [-0.36, -0.24, -0.12, 0.03], "900 K": [-0.57, -0.39, -0.21, 0.01]}, "conductivity_mass_in_electron_masses": {"300 K": [3.3, 3.3, 3.3, 3.3], "600 K": [3.4, 3.4, 3.4, 3.5], "900 K": [3.6, 3.6, 3.6, 3.8]}, "seebeck_mass_in_electron_masses": {"300 K": [5.9, 5.9, 5.7, 4.0], "600 K": [3.6, 3.5, 3.5, 2.7], "900 K": [2.6, 2.6, 2.6, 2.1]}, "highest_power_factor_over_relaxation_time_1e10_W_per_m_K2_s": {"300 K": 14, "600 K": 17, "900 K": 19}, "doping_at_that_power_factor_per_cm3": {"300 K": 4e+20, "600 K": 6e+20, "900 K": 7e+20}, "seebeck_coefficient_at_that_power_factor_microvolt_per_K": {"300 K": 188, "600 K": 190, "900 K": 193}, "gap_of_these_bands_eV": 3.23}, "structure": {"cell": {"a": 24.65, "b": 4.641, "c": 8.18, "beta": 103.92}, "sites": [["Ba", "2a", 0, 0.0157, 0], ["C", "4c", 0.0459, 0.4013, 0.3202], ["C", "4c", 0.0859, 0.5329, 0.4742], ["C", "4c", 0.1433, 0.579, 0.4379], ["C", "4c", 0.1857, 0.6966, 0.5834], ["C", "4c", 0.2228, 0.9868, 0.7855], ["C", "4c", 0.2387, 0.5977, 0.6521], ["O", "4c", 0.0213, 0.1706, 0.3399], ["O", "4c", 0.0408, 0.5307, 0.1826], ["O", "4c", 0.0831, 0.7609, 0.8668], ["O", "4c", 0.1218, 0.0471, 0.0711], ["O", "4c", 0.1677, 0.6765, 1.0123], ["N", "4c", 0.0897, 0.346, 0.6246], ["N", "4c", 0.1251, 0.8257, 0.9845], ["N", "4c", 0.1764, 0.9416, 0.668], ["N", "4c", 0.2386, 0.2845, 0.2203], ["H", "4c", 0.052, 0.243, 0.6153], ["H", "4c", 0.0683, 0.7403, 0.4991], ["H", "4c", 0.0971, 0.4721, 0.7322], ["H", "4c", 0.1215, 0.1871, 0.6368], ["H", "4c", 0.137, 0.7236, 0.3293], ["H", "4c", 0.1584, 0.3741, 0.3996], ["H", "4c", 0.199, 0.273, 0.1467], ["H", "4c", 0.2302, 0.161, 0.875], ["H", "4c", 0.2385, 0.9171, 0.3795]], "relaxed_in": "r²SCAN+rVV10", "starting_structure": "a measured one from the Crystallography Open Database"}, "ground_state": {"method": "r²SCAN+rVV10", "program": "dft", "energy_above_hull_meV_per_atom": 292, "magnetic_order": "none"}, "notes_on_the_results": {"notes": ["The bands have a gap of 3.23 eV, against a gap of 3.24 eV without spin–orbit coupling.", "Within 0.3 eV of their top, the valence bands have maxima at the zone-boundary point k = (0.5, 0.5, 0) (one valley) and at the zone-boundary point k = (0.5, 0.5, 0) (one valley, 0.02 eV lower). Here k is in the reciprocal axes of the conventional cell. Valleys with a barrier of under 15 meV between them count as one. Where two bands cross, the interpolation can make the crossing look like a valley.", "The sums count the calculated bands' states within 1.2 eV of the band edges, with BoltzTraP2's limit on the Fermi function's argument (fd._FD_XMAX) set to 60. For the second set, our script finds the mean squared velocity at each energy in bins of 0.005 meV, on up to eight randomly shifted k-meshes.", "BoltzTraP2 interpolated the bands from 652 k-points that symmetry leaves distinct, and misses further points near the edges by about 1 meV. The crystal's lattice planes lie up to 12.0 Å apart, so each k-point near a band edge was put on a line of 16 across the zone, at right angles to those planes. As a check, the sums were repeated with lines of half as many, and with a Fourier series that is smoother from one line to the next, each time with other random shifts. That changes the given tables of Seebeck coefficients and conductivities by 5% or less, with a coefficient's size taken as at least 86 μV/K and at most 500. Any that it changes by over 5%, or doesn't give, is null, as is an axis's coefficient wherever its conductivity is. So is any mass or power factor that rests on one, or itself changes by over 10%, or whose best doping isn't settled.", "The values without an axis are for grains of all orientations side by side. In so low a symmetry the axes are the conductivity's principal ones, which are found anew at each doping and temperature. It can conduct under 5% as well along the second and along the third as it does at best, so the coefficient there is of little use."]}, "run_times": {"this_property": ["r²SCAN single point, 2 runs (49 atoms): 12 s (25 k-points) and 19 s (96 k-points) on 16 vCPUs (AMD EPYC).", "r²SCAN single point with band energies, 2 runs (49 atoms, 25 k-points): 17 s (bands at 18 k-points) and 34 s (bands at 75 k-points) on 16 vCPUs (AMD EPYC).", "r²SCAN+SOC single point with band energies, 3 runs (49 atoms, 25 k-points): from 1.9 min (bands at 30 k-points) to 2.2 min (bands at 92 k-points) on 16 vCPUs (Intel Xeon), summing to 6.2 min.", "r²SCAN+SOC single point with band energies, 3 runs (49 atoms, 25 k-points): from 5.1 min (bands at 160 k-points) to 5.7 min (bands at 159 k-points) on 16 vCPUs (Intel Xeon), summing to 16 min.", "BoltzTraP2, band interpolation and Boltzmann transport, 3 runs (49 atoms, 16 bands): from 20 s (332 irreducible k-points) to 34 s (652 irreducible k-points) on 4 vCPUs (AMD EPYC), summing to 82 s.", "BoltzTraP2, band interpolation and search for valleys (49 atoms, 16 bands, 179 irreducible k-points): 3 s on 4 vCPUs (AMD EPYC).", "Together these used 6.4 vCPU-hours."]}}